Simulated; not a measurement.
{"formula": "Sr3Ag2Ga7", "space_group": "R-3m", "property": "optical response and colour of a metal", "method": {"name": "r²SCAN", "program": "dft", "known_error": "In our tests on 21 metals, its reflectance near 633 nm missed the measured one by 4 percentage points in the median, but by 19 to 28 in copper, TiN and AuAl₂, and in an earlier test by 38 in VN."}, "notes": ["The spectrum is that of independent particles, without local fields or spin–orbit coupling. The free electrons' damping isn't calculated, but taken as 0.1 eV. The transitions between bands are smeared by 0.1 eV, and their lifetimes, which would smooth peaks and dips, are left out.", "A reflectance is a flat surface's at normal incidence, and the colour is that of its mirror reflection in daylight. They and ε are means over polarisations. The film is free-standing and has that mean ε, and the sunlight is AM1.5G. The sphere is far smaller than the wavelength, and a value for a range is a mean over photon energy.", "The lowest plasmon is taken as the first energy at which ε₁ rises through zero with an ε₂ under 2, or under 5 if that zero is sharp. The strongest peak of energy loss can lie far higher. Over 8 eV ε₁ often grazes zero, so the plasmon can be many eV wide, and another zero could have counted. Its energy hasn't been tested against measurement."], "structure": {"cell": {"a": 5.719, "c": 27.183}, "sites": [["Sr", "3a", 0, 0, 0], ["Sr", "6c", 0, 0, 0.1422], ["Ag", "6c", 0, 0, 0.3376], ["Ga", "3b", 0, 0, 0.5], ["Ga", "18h", 0.1609, 0.8391, 0.2518]], "relaxed_in": "r²SCAN", "starting_structure": "a calculated one from the Alexandria database"}, "values": {"unscreened_plasma_energy_of_free_electrons_eV": 5.22, "least_unscreened_plasma_energy_over_polarisations_eV": 4.31, "polarisation_of_plasmon_and_onset": "across c", "lowest_plasmon_eV": 11.98, "interband_onset_eV": null, "reflectance_percent": {"450 nm": 61, "550 nm": 67, "633 nm": 67, "650 nm": 67}, "permittivity_at_633_nm": {"ε1": -12, "ε2": 20}, "interband_ε2": {"0.5 eV": 87, "0.75 eV": 54, "1 eV": 45, "1.25 eV": 31, "1.5 eV": 26, "2 eV": 19, "3 eV": 10, "5 eV": 5.1}, "plasmonic_quality_−ε1/ε2_at_633_nm": 0.61, "colour_CIELAB": {"L*": 85, "a*": 0, "b*": 4, "C*": 4}, "sunlight_absorbed_by_an_opaque_piece_percent": 30, "daylight_through_a_10_nm_film_percent": 25, "width_of_hyperbolic_range_eV": 0.0, "absorption_of_a_small_sphere_in_water_um2_per_um3": {"400 to 700 nm": 17, "700 to 1350 nm": 3.9}, "mean_interband_ε2_from_800_to_2500_nm": 45}, "ground_state": {"method": "r²SCAN", "program": "dft", "energy_above_hull_meV_per_atom": 104, "magnetic_order": "none"}, "notes_on_the_results": {"notes": ["The free electrons' plasma energy is 5.22 eV (5.6 across c and 4.3 along c). The plasmon is given for light polarised across c, where the crystal conducts best. With the transitions between bands, the lowest plasmon lies at 11.98 eV, where that polarisation's ε₁ rises through zero and ε₂, with the free electrons' part, is 0.58.", "For light polarised across c, the ε₂ of the transitions between bands is already over 1 at 0.3 eV, the lowest energy that is looked at, so no onset is given. A clear window, in which it stays under 1 just above the plasmon, is looked for only where the plasmon lies under 5 eV.", "At 633 nm, depending on the polarisation, it reflects 65% across c and 71% along c, a contrast of 6 points.", "The absorption of a small sphere of it in water has no strong, clear peak between 0.5 and 5 eV, but rises to 103 μm² per μm³ by 5 eV. The sphere's plasmon needs ε₁ near −3.5 and a small ε₂."]}, "run_times": {"this_property": ["r²SCAN single point with independent-particle optics (12 atoms, 256 k-points, 170 bands, k·p interpolation between the k-points): 2.0 min on 4 vCPUs (AMD EPYC)."]}}